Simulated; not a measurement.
{"formula": "BaNdGaO4", "space_group": "P2_12_12_1", "property": "point defect", "of": {"defect": "Nd on Ba's site"}, "method": {"name": "r²SCAN supercell at one k-point, searched from several starting structures in PBEsol, relaxed in VASP, given its energies by single points in our DFT code, corrected for its size, and set against HSE06's band edges, with the 4f electrons of Nd held in the core, as many as Nd³⁺ has", "program": "VASP 6.6.1 for the supercells' structures, with our DFT code for their energies, our DFT code for the band edges and the permittivity, and pydefect 0.10.1 for the correction", "known_error": "This sort of defect wasn't checked systematically, but donors' levels deeper than 0.1 eV were 0.4 eV from measured ones on average, and anion vacancies' 0.6 eV; any level at which the 4f shell of Nd gains or loses an electron is missing, and so is any charge that needs one; formation energies were 0.5 eV off for Schottky and Frenkel pairs, nearly all in halides, and a like calculation of neutral oxygen vacancies was 0.8 eV off. All those tests but the oxygen vacancies' had VASP's energies for the supercells, and not our DFT code's. The cells weren't relaxed again in our DFT code, which would usually change the energies only slightly."}, "notes": ["Charges from +1 to −1 were calculated, in a supercell of 112 atoms whose images lie 12.2 Å apart. There, at one mean-value k-point, away from Γ, VASP relaxed eleven defect structures with PBEsol, and then, with r²SCAN, the best at each charge that the defect held. A relaxation stops, often at its first step in the second functional, once it is predicted to gain under 4 meV more in the first or 8 meV in the second, and that gain is counted. One that runs out of steps may have up to 50 meV left. The size correction (after Kumagai and Oba) uses a static permittivity of 17.2 to 19.2 by axis.", "Aligned by the mean electrostatic potential, HSE06's valence-band top lies 0.76 eV below r²SCAN's, and its conduction-band bottom 0.23 eV above r²SCAN's, whose gap is 4.49 eV with the supercell's settings. The 4f electrons of Nd are held in the core, so any band edge, level or trapping that they would bring is left out. Unless it is said below, a deep level stays put while those edges move, so its depth changes by that edge's shift.", "This Nd has its usual valence at a charge of +1, so at −1 the last electrons may be trapped on the host's atoms beside it. Only the nearest neighbours are listed, so longer bonds may be left out. HSE06 often makes so wide a gap too narrow, by a few tenths of an eV or, in the widest, by over 2 eV, so levels may lie further from one edge or both than is given, and one just inside the true gap may be missed. The edges' error also passes into the formation energies of charged states, and of those with a shallow or localised carrier.", "The remaining notes are on the crystal's structure and ground state.", "Nd is calculated as trivalent, with its 4f electrons held in the core, so their moment and levels are left out. Its PAW file is pslibrary's, regenerated with an added f projector that was set by agreement with VASP.", "The gap in r²SCAN is usually too narrow, but the 4f levels that are left out, above all Pr's and Tb's, can really lie inside a wide gap, and make the real one narrower still."], "caution": "Some of these results are doubtful; see the notes after them.", "structure": {"cell": {"a": 5.861, "b": 7.113, "c": 9.942}, "sites": [["Ba", "4a", 0.0058, 0.0797, 0.4211], ["Nd", "4a", 0.0136, 0.2476, 0.7996], ["Ga", "4a", 0.0134, 0.5347, 0.4172], ["O", "4a", 0.0009, 0.9017, 0.9227], ["O", "4a", 0.1648, 0.7504, 0.4707], ["O", "4a", 0.2436, 0.4469, 0.3036], ["O", "4a", 0.2445, 0.9859, 0.183]], "relaxed_in": "r²SCAN", "starting_structure": "a measured one from the Crystallography Open Database"}, "values": {"host_band_gap_eV": 5.47, "stable_charges": [1, -1], "further_charges_may_be_stable": true, "transition_levels": [{"charges": "+1/-1", "above_valence_band_eV": 4.44, "below_conduction_band_eV": 1.03}], "formation_energy_with_fermi_level_at_valence_band_top_eV": {"+1": -2.58, "-1": 6.3}, "formation_energy_with_fermi_level_in_mid_gap_eV": 0.16, "growth_for_these_energies": {"favours_the_defect": "most", "chemical_potentials_from_elements_at_0_K_eV": {"Nd": -3.6, "Ba": -2.38}, "in_equilibrium_with": ["solid Ba₃Ga₄O₉ from the Materials Project", "solid Nd₃GaO₆ from the Materials Project", "solid BaGa₄ from the Materials Project"]}, "opposite_growth": {"chemical_potentials_from_elements_at_0_K_eV": {"Nd": -7.39, "Ba": -4.58}, "in_equilibrium_with": ["O₂ gas at 1000 K and 1 bar", "solid Ba₆Nd₂Ga₄O₁₅ from the Materials Project"], "adds_to_formation_energy_eV": 1.6}}, "ground_state": {"method": "r²SCAN", "program": "our DFT code", "energy_above_hull_meV_per_atom": 0, "magnetic_order_without_4f_moments": "none"}, "notes_on_the_results": {"notes": ["The formation energies and levels are from single points in our DFT code with r²SCAN, at the same k-point, on the structures that VASP relaxed: the perfect cell's and the defect's at charges of +1, 0 and −1, and also as the trapped electron distorts it. The elements' energies are our DFT code's too, as the chemical potentials are. The structures, the spins, the orbitals that decide which states count and the relaxation that follows a capture are VASP's. So are r²SCAN's own gap and band edges above. Our DFT code holds the 4f electrons of Nd in the core too, with an f projector that was set by agreement with VASP.", "The level (+1/−1) takes more than one electron at once, but there the charge 0 lies 0.06 eV higher with its electron self-trapped (and its self-interaction taken out), so near that a negative U isn't shown.", "At a charge of +1, it has 7 O at 2.28 to 3.05 Å, where Ba had 7 O at 2.57 to 3.02 Å. At a charge of −1, it has 8 O at 2.41 to 3.16 Å, where Ba had 7 O at 2.57 to 3.02 Å (of which 1 O is now 3.25 Å away), and lies 0.4 Å off the site, and one O atom has moved 0.8 Å off its site.", "The following capture's numbers are only for information, and aren't settled, since one of its two states is never stable. At a charge of 0 the defect can capture a hole from the valence-band top, which frees 4.50 eV. The atoms then move, by 6.6 amu^½ Å in mass-weighted distance, and give 1.88 eV to phonons, so the emission peaks at 2.62 eV. Of that relaxation, 0.28 eV is the correction for the cell's size, mostly for the ions' polarisation beyond it. The motion and its forces are only those within the cell. By the forces that set off that motion, the phonons' mean energy is 44 meV, and so the Huang–Rhys factor is 42. That makes the band 0.68 eV wide at half its height in the cold, and 0.81 eV at 300 K. The two states' parabolas cross 0.92 eV up, which is the classical barrier to capture without light. Any error in HSE06's gap passes into these energies. This capture is at the level (+1/0), 4.50 eV above the valence-band top and 0.97 eV below the conduction-band bottom. That isn't among the levels above, since the state at a charge of 0 misses being stable by 0.06 eV where it comes nearest. In that state the electron traps itself. 36% of its orbital is on one Ga, with 33% in all on three O nearby. The Ga's 4 bonds to O, of 1.86 Å, lengthen by between 0.05 and 0.32 Å. The Ga moves 0.37 Å relative to those neighbours.", "With the Fermi level at the valence-band top, the formation energy is 1.92 eV at a charge of 0. By these runs that charge is never stable.", "O₂ is taken as no richer than at 1000 K and 1 bar, and all else is at 0 K. With the Fermi level less than 2.58 eV above the valence-band top its energy is below zero, so it would form until it had pushed the Fermi level back."]}, "run_times": {"this_property": ["Our DFT code, r²SCAN single point (28 atoms, 24 k-points): 18 s on 4 vCPUs (AMD EPYC).", "Our DFT code, HSE06 single point with band energies (28 atoms, 18 k-points, bands at 2 k-points): 4.8 min on 16 vCPUs (Intel Xeon).", "Our DFT code, r²SCAN single point with band energies (28 atoms, 60 k-points, bands at 4 k-points): 39 s on 4 vCPUs (AMD EPYC).", "Our DFT code, r²SCAN DFPT Γ-point phonons, permittivity and Born charges with their ground state (28 atoms, 24 k-points, 96-point k-mesh for the field's response in a reduced basis): 17 min on 16 vCPUs (AMD EPYC).", "pydefect, finite-size charge corrections, 19 runs: 2 to 4 s each on 4 vCPUs (AMD EPYC), summing to 53 s.", "Our DFT code, r²SCAN single point, 5 runs (112 atoms, 1 k-point): from 14 s to 87 s (charged cell) on 16 vCPUs, summing to 3.8 min.", "Our DFT code, r²SCAN single point with band energies (28 atoms, 60 k-points, bands at 14 k-points): 55 s on 16 vCPUs (Intel Xeon).", "Its runs, timed or not, include those on the perfect crystal, and any on an element, but not those behind its hull of competing phases."]}}